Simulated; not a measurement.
{"formula": "BaAg2GeF8", "space_group": "P2/m", "property": "band gap", "method": {"name": "HSE06, without phonons or spin–orbit coupling, but for the values that name the coupling", "program": "dft", "known_error": "In our tests on 80 compounds of Cu or Ag, HSE06 missed the measured gap by 0.35 eV on average, and was usually too narrow."}, "structure": {"cell": {"a": 4.515, "b": 7.546, "c": 5.459, "beta": 98.75}, "sites": [["Ag", "2i", 0, 0.2561, 0], ["Ba", "1g", 0.5, 0, 0.5], ["Ge", "1h", 0.5, 0.5, 0.5], ["F", "2m", 0.0435, 0, 0.7584], ["F", "2n", 0.1518, 0.5, 0.2909], ["F", "4o", 0.375, 0.3253, 0.6883]], "relaxed_in": "r²SCAN", "starting_structure": "a calculated one from the Alexandria database"}, "values": {"band_gap_eV": 3.83, "gap_type": "direct", "valence_top_at": "Γ", "conduction_bottom_at": "Γ", "least_direct_gap_eV": 3.83, "band_gap_with_spin_orbit_eV": 3.79}, "ground_state": {"method": "r²SCAN", "program": "dft", "energy_above_hull_meV_per_atom": 87, "band_gap_eV": 2.34, "magnetic_order": "none"}, "notes_on_the_results": {"notes": ["The gap with spin–orbit coupling is HSE06's, less the 0.04 eV that the coupling takes from the gap in r²SCAN on this structure."]}, "run_times": {"this_property": ["HSE06 single point with band energies (12 atoms, 48 k-points, bands at 4 k-points): 20 s on 16 vCPUs (AMD EPYC).", "r²SCAN+SOC single point with band energies (12 atoms, 48 k-points, with a search for the band edges over many further k-points): 11 s on 16 vCPUs (AMD EPYC).", "Together these used 8.3 vCPU-minutes.", "Of these, the runs added for a study of the band edges with spin–orbit coupling (methods run: r²SCAN+SOC) used 2.9 vCPU-minutes.", "A calculation may also rest on runs that weren't added for it."]}}